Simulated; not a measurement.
{"formula": "Na2UO3(TeO3)", "space_group": "R3", "property": "effective masses", "method": {"name": "r²SCAN without spin–orbit coupling or phonons, as the bare bands' conductivity masses, averaged over each edge's carriers at 300 K", "program": "The DFT code and BoltzTraP2 26.3.1"}, "notes": ["A carrier's mass is the harmonic mean over directions.", "The distance to the next band is the least at one k-point, among the states within 0.1 eV of the edge.", "Values are capped at 50 mₑ. A heavier mass is only rough, and the interpolation's noise can make it far too light.", "In reality an actinide's 5f bands are much changed by spin–orbit coupling and by correlation, which are left out, so the figures for any edge that is made of them are only a rough guide.", "Coordinates of k are in the reciprocal axes of the conventional cell.", "The remaining notes are on the crystal's structure and ground state.", "Where empty 5f levels set the gap, that in r²SCAN can be far narrower than a hybrid functional's, and we haven't tested it against measurement.", "With spin–orbit coupling a gap in r²SCAN is usually too narrow, so it needn't be nearer the real one than the gap without."], "caution": "Some of these results are doubtful; see the notes after them.", "structure": {"cell": {"a": 5.808, "c": 14.416}, "sites": [["Na", "3a", 0, 0, 0], ["Na", "3a", 0, 0, 0.4914], ["U", "3a", 0, 0, 0.226], ["Te", "3a", 0, 0, 0.7182], ["O", "9b", 0.0848, 0.3551, 0.3083], ["O", "9b", 0.0806, 0.7082, 0.8099]], "relaxed_in": "r²SCAN", "starting_structure": "a calculated one from the Alexandria database"}, "values": {"electron_mass_mₑ": "over 50", "electron_masses_by_direction_mₑ": {"in the ab plane": "over 50", "along c": "over 50"}, "electron_density_of_states_mass_mₑ": "over 50", "conduction_bottom_at": "Γ", "distance_to_the_next_conduction_band_eV": 0.49, "hole_mass_mₑ": 3.1, "hole_masses_by_direction_mₑ": {"in the ab plane": 4.5, "along c": 1.9}, "hole_density_of_states_mass_mₑ": 3.1, "effective_density_of_valence_states_at_300_K_per_cm3": 1.4e+20, "valence_top_at": "Γ", "distance_to_the_next_valence_band_eV": 1.53}, "ground_state": {"method": "r²SCAN", "program": "dft", "energy_above_hull_meV_per_atom": 106, "magnetic_order": "none"}, "notes_on_the_results": {"notes": ["Electrons, whose edge lies at Γ: 1700 mₑ in the ab plane and 550 along c, with a harmonic mean of 1000. Their density-of-states mass, with all bands and valleys, is 56 mₑ. At the edge's own wavevector, the next band lies 0.68 eV higher. Among the states within 0.1 eV of the edge, that vertical distance falls to about 0.49 eV.", "With spin–orbit coupling the conduction bottom is at a point near k = (0.12, 0.37, 0.88), so the electrons' masses may differ from these.", "The gap of these bands, 1.15 eV, is well under HSE06's with spin–orbit coupling, 2.18, so their edges may be other states than the real ones, or have other shapes."], "on_the_method": {"known_error": "We have no test on bands as narrow as its electrons' and holes', whose masses depend strongly on the functional, and whose real carriers often hop as small polarons."}}, "run_times": {"this_property": ["r²SCAN single point with band energies, 2 runs (10 atoms, 4×4×4 k-mesh): 16 s (bands at 35 k-points) and 29 s (bands at 60 k-points) on 4 vCPUs (Intel Xeon).", "r²SCAN single point with band energies, 3 runs (10 atoms, 4×4×4 k-mesh): from 7 s (bands at 204 k-points) to 20 s (bands at 320 k-points) on 16 vCPUs, summing to 41 s.", "BoltzTraP2, band interpolation and Boltzmann transport (10 atoms, 2 bands, 275 irreducible k-points): 7 s on 4 vCPUs (AMD EPYC).", "Together these used 14 vCPU-minutes."]}}